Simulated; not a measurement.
{"formula": "Cr2VS4", "space_group": "C2/m", "property": "altermagnetism and spin splitting", "method": {"name": "r²SCAN", "program": "dft", "known_error": "Its classing of a given order agreed with a second analysis for all 137 antiferromagnets in our tests, so it is as sure as the calculated order and structure."}, "notes": ["The remaining notes are on the crystal's structure and ground state.", "r²SCAN can choose the wrong magnetic order, or give one to a crystal that really has none."], "caution": "The crystal's structure or ground state is in some doubt; see the notes after the results.", "structure": {"cell": {"a": 12.825, "b": 3.415, "c": 6.045, "beta": 117.54}, "sites": [["Cr", "4i", 0.2569, 0, 0.2724], ["V", "2a", 0, 0, 0], ["S", "4i", 0.128, 0, 0.4556], ["S", "4i", 0.3661, 0, 0.0309]], "relaxed_in": "r²SCAN", "starting_structure": "a calculated one from the Alexandria database"}, "values": {"is_altermagnet": false, "largest_spin_moment_within_a_sphere_μB": 2.61}, "ground_state": {"method": "r²SCAN", "program": "dft", "energy_above_hull_meV_per_atom": 0, "magnetic_order": "antiferromagnetic"}, "notes_on_the_results": {"notes": ["In the calculated order, spins are opposed in all of the Cr–V pairs at 2.92 Å and in half of the Cr–Cr pairs at 3.31 Å. The real crystal's pattern can be another.", "It isn't an altermagnet, since a translation takes one spin's atoms to the other's, which makes the two spins' bands the same at every k-point. None of the orders that were searched is one.", "The remaining notes are on the crystal's structure and ground state.", "Learned potentials relaxed some other structures of this formula and put them higher, and DFT didn't calculate them, so one may still be lower.", "In its magnetic order, a distortion strains the crystal by up to 0.3% and shifts atoms by up to 0.04 Å, which is averaged out in the structure that is given.", "Without a U, the gap in r²SCAN of a compound with moments on an open d shell can be several times too narrow."]}}